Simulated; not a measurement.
{"formula": "LaAgNb2O7", "space_group": "I-4m2", "property": "orbital make-up of the electronic states", "method": {"name": "r²SCAN, with Löwdin's projections of the states", "program": "our DFT code", "known_error": "In our tests on 61 crystals, our DFT code and VASP agreed within 0.05 eV on a centre and 1 point on a share nine times in ten, but another choice of orbitals often changes a share by 10 to 60% of itself, and typically moves a centre by 0.1 eV, or by 0.3 for an early metal's d and 0.7 for a metal's p."}, "notes": ["Our DFT code projects the states on free atoms' orbitals, made orthogonal by Löwdin's method, and our own script averages over energy, so counts and shares are approximate.", "A shell's centre is the mean energy of the middle 80% of its filled states, over all its element's atoms, and its marks are the means around their 10% and 90% points. Its count includes its share of the bonds, so a formally empty shell has one too.", "What a shell has below the lowest energy that is counted, as in the 2s bands of N, O and F, is left out, so its count can be short.", "Energies are from the valence-band top, and states are counted down to −12 eV. A shell may have gaps between its marks, so its centre is a mean and needn't be a level. Weight in a distant band can pull a mark far out, and the centre too.", "The shares of the highest filled and the lowest empty state are means over any states that are degenerate with them. Those within 0.3 eV can differ, since a flatter band nearby can outweigh that state.", "The rest of the states lies in shells that aren't named, such as most elements' outer s, or in no orbital, as between the atoms. Most metals' empty p shells aren't projected on, so their neighbours' counts and shares take in part of that weight.", "The d shell of La is wide enough to take in part of the neighbours' states, so its weight in the filled states can be too high.", "The f shell of La is empty in the free atom, so its count is mixed in from other states, and its weight in the filled states depends much on the projection.", "The remaining notes are on the crystal's structure and ground state.", "r²SCAN puts Cu's and Ag's filled d levels too high, so such a compound's gap is typically 0.8 to 1.5 eV too narrow, and can close."], "structure": {"cell": {"a": 3.888, "c": 21.438}, "sites": [["Ag", "2a", 0, 0, 0], ["La", "2c", 0, 0.5, 0.25], ["Nb", "4f", 0, 0.5, 0.6441], ["O", "2d", 0, 0.5, 0.75], ["O", "4e", 0, 0, 0.1633], ["O", "4e", 0, 0, 0.3354], ["O", "4f", 0, 0.5, 0.5609]], "relaxed_in": "r²SCAN", "starting_structure": "a calculated one from the Materials Project"}, "values": {"filled_shells": {"Ag 4d": {"electrons_per_atom": 9.9, "centre_eV": -0.99, "lower_mark_eV": -3.1, "upper_mark_eV": -0.2}, "La 5d": {"electrons_per_atom": 1.1, "centre_eV": -3.34, "lower_mark_eV": -5.3, "upper_mark_eV": -1.3}, "La 4f": {"electrons_per_atom": 0.2, "centre_eV": -2.23, "lower_mark_eV": -4.6, "upper_mark_eV": -0.8}, "Nb 4d": {"electrons_per_atom": 2.5, "centre_eV": -4.5, "lower_mark_eV": -5.8, "upper_mark_eV": -2.0}, "O 2p": {"electrons_per_atom": 4.8, "centre_eV": -3.05, "lower_mark_eV": -5.2, "upper_mark_eV": -1.0}}, "shares_within_0.3_eV_of_the_valence_band_top_percent": {"Ag 4d": 65, "O 2p": 28, "Nb 4d": 4, "the rest": 3}, "shares_within_0.3_eV_of_the_conduction_band_bottom_percent": {"Nb 4d": 93, "O 2p": 3, "La 5d": 2, "La 4f": 1, "the rest": 1}, "shares_of_the_highest_filled_state_percent": {"Ag 4d": 58, "O 2p": 36, "Nb 4d": 2, "the rest": 4}, "shares_of_the_lowest_empty_state_percent": {"Nb 4d": 96, "La 5d": 3}}, "ground_state": {"method": "r²SCAN", "program": "our DFT code", "energy_above_hull_meV_per_atom": 54, "magnetic_order": "none"}, "run_times": {"this_property": ["Our DFT code, r²SCAN single point with density of states (11 atoms, 7×7×7 k-mesh, 15×15×15 k-mesh for the density of states): 21 s on 16 vCPUs (AMD EPYC)."]}}